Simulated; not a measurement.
{"material": "amorphous SiO₂/largely crystalline HfO₂ with an oxide layer of 75% W and 25% Y", "family": "dipole layers between amorphous silica and largely crystalline hafnia", "design": {"dopant": "Y", "codopant": "W", "share": 75}, "added_cations_1e14_per_cm2": {"W": 5.44, "Y": 1.81}, "method": "Learned potentials made this structure. NEP89 quenched the two films, and PET-MAD relaxed them, and then, with every mass set to 25 u, melted the middle of the stack at 5000 K, held it at 3200 K for 4.5 ps, cooled it to 1400 K in 9 ps and then to 100 K, and relaxed it. r²SCAN at 500 eV (PAW, Γ point, dipole correction) then relaxed it for up to 12 steps, towards 0.12 eV/Å. Atoms tagged 0 stayed where the potentials put them, and those tagged 2 moved as one body. The undoped stacks' and crystalline oxides' values were calculated beforehand in the DFT code, with the same PAW files. A threshold shift is the vacuum step of a blank, which is the same stack with a layer of HfO₂, less this stack's.", "check_against_measurements": "This method missed its check: for six elements, differences between mean shifts were 0.32 V off, where 0.25 was allowed and predicting no change gives 0.44. That supports a large change's direction, and not its size. The other quantities are unchecked. No measured shift was compared for W. Measured with Y alone, in other stacks: −0.14 V for 0.1 nm of its oxide, and −0.22 V for 0.7 nm (Zheng et al., IEEE Transactions on Electron Devices, 2022).", "limits": "There is no silicon channel, gate metal or fixed charge, and the layer was put at the interface by hand. The potentials have no explicit long-range electrostatics. PET-MAD's energies favour large dipoles more than r²SCAN's do, so it probably exaggerates differences between layers. The slab's free faces can set its gap. The melt's height is fixed by an assumed volume for each oxide, which the added thickness mostly repeats.", "note": "This is one small glass. Its step scatters from glass to glass by 0.6 to 1.2 V, depending on the layer, so only the mean of many is a prediction. A state's shares are as the DFT code divides it among the atoms, and another division would give other shares.", "zero_of_the_shifts": "The blank only adds HfO₂ to HfO₂, which should shift nothing, yet its vacuum step lies 0.26 ± 0.05 V from that of the stack with no layer, for an unknown cause. So the zero of these shifts is unsure by about that much, and those from the blank were mostly more negative than the measured ones. This layer's mean shift is negative from the blank and positive from the stack with no layer, so the calculation doesn't show which way it moves a threshold.", "threshold_shift_of_all_cells_V": {"mean": -0.235, "standard_error": 0.076, "cells": 127, "mean_from_the_stack_with_no_layer": 0.027}, "r2SCAN": {"vacuum_step_hafnia_less_silica_eV": -1.453, "slab_gap_eV": 2.15, "highest_filled_state_shares": {"O": 0.96, "Si": 0.0, "Hf": 0.04, "Y": 0.0, "W": 0.0}, "lowest_empty_state_shares": {"O": 0.39, "Si": 0.0, "Hf": 0.05, "Y": 0.0, "W": 0.56}, "threshold_shift_V": 0.719, "largest_force_left_eV_per_angstrom": 0.756, "dopants": {"W": {"effective_coordination_number": 4.42, "oxygen_bond_angstrom": 1.814, "share_of_its_oxygens_on_Si": 0.04, "share_of_its_oxygens_on_Hf": 0.6}, "Y": {"effective_coordination_number": 5.94, "oxygen_bond_angstrom": 2.292, "share_of_its_oxygens_on_Si": 0.31, "share_of_its_oxygens_on_Hf": 0.38}}, "Si_O_Si_bridges": 45, "oxygens_on_one_Si": 7, "O_O_bonds": 0}, "structure_from_the_learned_potentials": {"cell_angstrom": [10.5, 10.5, 31.0], "elements": "O O Si O O O O O O O Si O O O Si Si O O Si Si O O Si Si O O Si O Si Si O Si Si Si Si Si O Si Si O Si O Si O O O O O Si O O O O O O Si O O O O O O O Si O O Si O O O O O O Hf Hf Hf O O O Hf O O O O O Hf O O O Hf Hf Hf O O O Hf O O O O O Hf O O O O O O O Hf O O O O Hf O Hf O O Hf Hf O O O Hf O O O O O Hf O Hf Hf Hf Hf O Hf O O O Hf O Hf O Y O O O O O O O O W O O O Y O W O O O W W O O O O W O W", "tags": "10100010110100101111011010000011100011111111101011110000100000100001011122112221211122111112122221211212212122121111121221112222222111121112222111111111111111111111111111111", "positions_angstrom": [[8.564, 8.936, 10.342], [10.096, 2.97, 6.413], [1.357, 9.622, 11.517], [10.276, 7.886, 8.536], [8.275, 9.634, 7.893], [0.673, 5.413, 7.654], [7.962, 3.887, 10.784], [6.567, 9.819, 5.748], [1.164, 6.362, 10.123], [1.081, 0.554, 12.23], [7.968, 6.648, 6.762], [7.298, 0.419, 14.644], [10.433, 0.871, 7.957], [6.603, 4.826, 8.754], [6.697, 7.165, 12.341], [10.237, 1.318, 6.403], [0.213, 3.818, 17.353], [10.234, 2.585, 13.204], [10.128, 1.311, 12.212], [2.117, 5.478, 11.102], [8.426, 7.992, 5.906], [3.716, 2.304, 11.517], [4.853, 3.209, 12.27], [3.906, 7.888, 8.312], [3.392, 6.465, 11.464], [9.047, 0.356, 5.778], [1.273, 0.52, 8.788], [5.052, 3.951, 6.932], [8.095, 9.594, 6.28], [8.754, 8.41, 8.844], [5.444, 4.205, 11.14], [3.934, 7.986, 11.345], [3.141, 2.705, 10.05], [2.573, 0.771, 6.248], [4.541, 2.48, 7.383], [5.128, 10.182, 6.413], [2.794, 9.008, 11.919], [0.27, 4.189, 13.078], [9.08, 9.078, 11.87], [8.108, 8.042, 12.673], [6.727, 4.829, 10.38], [5.351, 8.081, 12.15], [1.099, 3.075, 16.11], [2.654, 4.245, 10.192], [1.727, 5.07, 12.682], [2.347, 10.496, 7.684], [6.039, 2.15, 12.754], [4.578, 6.407, 8.163], [9.467, 3.44, 10.412], [10.487, 4.254, 11.362], [6.919, 6.342, 10.956], [9.7, 1.864, 10.741], [7.896, 7.128, 8.331], [5.435, 1.147, 7.095], [3.135, 2.264, 6.587], [9.962, 4.317, 7.375], [9.036, 0.096, 12.458], [4.354, 2.448, 8.99], [2.32, 7.533, 8.073], [6.473, 6.124, 6.405], [8.878, 5.3, 6.652], [1.109, 0.936, 5.568], [4.164, 8.431, 9.806], [0.96, 6.769, 8.548], [9.624, 3.639, 8.822], [4.681, 8.892, 7.298], [5.628, 5.337, 7.555], [1.875, 1.834, 9.542], [3.78, 10.468, 5.489], [0.143, 8.614, 11.979], [1.19, 3.952, 14.729], [1.157, 9.869, 9.917], [5.703, 5.658, 23.5], [6.958, 2.156, 25.082], [5.614, 5.327, 21.344], [0.059, 2.093, 21.395], [8.426, 5.66, 23.687], [5.703, 2.156, 23.5], [5.666, 0.407, 25.457], [3.224, 7.085, 20.081], [5.664, 7.412, 25.456], [10.295, 8.955, 19.676], [6.679, 3.717, 20.817], [9.669, 5.251, 13.647], [0.411, 3.908, 25.448], [9.542, 7.408, 23.975], [9.818, 5.855, 19.596], [1.664, 7.293, 21.409], [4.461, 5.427, 19.637], [8.245, 4.213, 19.893], [9.539, 1.985, 17.716], [6.96, 9.154, 25.082], [9.644, 2.57, 19.68], [3.178, 2.159, 23.696], [5.706, 9.153, 23.498], [9.54, 3.908, 23.974], [0.412, 0.407, 25.449], [8.113, 8.133, 18.264], [8.428, 9.157, 23.688], [5.22, 0.031, 19.044], [9.8, 0.25, 21.844], [4.29, 7.411, 23.986], [7.47, 6.121, 20.911], [8.107, 7.406, 25.505], [2.852, 3.908, 25.508], [2.355, 9.249, 19.889], [5.664, 3.91, 25.457], [1.569, 3.559, 21.378], [8.105, 3.908, 25.5], [1.702, 9.157, 25.082], [9.589, 4.057, 21.75], [0.41, 7.408, 25.449], [4.853, 5.134, 16.632], [4.689, 1.215, 15.318], [3.528, 4.334, 18.174], [2.631, 2.823, 16.666], [8.525, 6.447, 14.666], [0.454, 5.652, 23.492], [7.971, 3.249, 17.963], [1.704, 5.656, 25.08], [6.959, 5.658, 25.081], [0.135, 1.781, 16.04], [5.265, 3.083, 17.822], [8.228, 0.365, 17.329], [9.541, 0.409, 23.976], [3.175, 9.16, 23.696], [2.851, 0.409, 25.511], [3.176, 5.66, 23.694], [0.45, 2.156, 23.494], [8.107, 0.407, 25.503], [4.292, 0.409, 23.987], [6.942, 8.917, 20.74], [3.21, 2.302, 21.223], [0.795, 9.292, 21.492], [8.472, 7.649, 20.303], [4.292, 3.91, 23.985], [1.938, 5.488, 19.54], [0.509, 5.875, 17.704], [3.274, 2.55, 19.292], [0.452, 9.153, 23.494], [8.424, 2.157, 23.688], [1.704, 2.158, 25.08], [2.85, 7.408, 25.509], [0.659, 5.458, 21.252], [0.637, 0.698, 18.478], [3.131, 5.192, 14.77], [4.193, 7.65, 18.306], [4.516, 0.585, 21.7], [7.504, 5.35, 15.929], [9.852, 6.557, 16.309], [4.249, 3.882, 21.916], [6.863, 2.982, 15.635], [8.063, 8.434, 15.385], [7.16, 1.148, 20.634], [8.615, 9.152, 16.899], [2.681, 9.913, 17.186], [2.286, 5.368, 16.91], [9.725, 7.624, 21.833], [4.111, 1.266, 17.456], [1.513, 7.711, 17.915], [6.21, 1.718, 14.553], [4.354, 3.92, 13.607], [10.374, 9.292, 16.885], [1.706, 0.845, 21.347], [5.956, 10.458, 20.652], [3.771, 8.417, 16.747], [5.202, 9.267, 16.344], [6.992, 5.36, 18.524], [4.439, 7.133, 21.635], [6.724, 6.282, 13.666], [1.171, 9.471, 18.474], [3.345, 7.414, 15.342], [6.525, 4.397, 17.098]]}, "structure_after_r2SCAN": {"cell_angstrom": [10.5, 10.5, 31.0], "elements": "O O Si O O O O O O O Si O O O Si Si O O Si Si O O Si Si O O Si O Si Si O Si Si Si Si Si O Si Si O Si O Si O O O O O Si O O O O O O Si O O O O O O O Si O O Si O O O O O O Hf Hf Hf O O O Hf O O O O O Hf O O O Hf Hf Hf O O O Hf O O O O O Hf O O O O O O O Hf O O O O Hf O Hf O O Hf Hf O O O Hf O O O O O Hf O Hf Hf Hf Hf O Hf O O O Hf O Hf O Y O O O O O O O O W O O O Y O W O O O W W O O O O W O W", "tags": "10100010110100101111011010000011100011111111101011110000100000100001011122112221211122111112122221211212212122121111121221112222222111121112222111111111111111111111111111111", "positions_angstrom": [[8.531, 8.951, 10.319], [10.096, 2.97, 6.413], [1.268, 9.611, 11.518], [10.276, 7.886, 8.536], [8.275, 9.634, 7.893], [0.673, 5.413, 7.654], [7.991, 3.974, 10.814], [6.567, 9.819, 5.748], [1.13, 6.345, 10.129], [0.937, 0.542, 12.216], [7.968, 6.648, 6.762], [6.665, -0.377, 14.231], [10.433, 0.871, 7.957], [6.603, 4.826, 8.754], [6.582, 7.144, 12.315], [10.237, 1.318, 6.403], [-0.048, 3.376, 17.058], [9.964, 2.522, 13.141], [9.952, 1.238, 12.173], [2.103, 5.454, 11.079], [8.426, 7.992, 5.906], [3.58, 2.257, 11.465], [4.825, 3.015, 12.196], [3.906, 7.888, 8.312], [3.344, 6.458, 11.487], [9.047, 0.356, 5.778], [1.273, 0.52, 8.788], [5.052, 3.951, 6.932], [8.095, 9.594, 6.28], [8.754, 8.41, 8.844], [5.458, 4.042, 11.126], [3.86, 7.99, 11.356], [3.099, 2.717, 9.993], [2.573, 0.771, 6.248], [4.541, 2.48, 7.383], [5.128, 10.182, 6.413], [2.71, 9.004, 11.93], [0.236, 4.033, 13.002], [8.985, 9.018, 11.864], [7.991, 7.971, 12.579], [6.682, 4.797, 10.377], [5.253, 8.093, 12.195], [0.91, 2.646, 15.856], [2.68, 4.275, 10.128], [1.708, 4.967, 12.641], [2.347, 10.496, 7.684], [5.871, 1.784, 12.568], [4.578, 6.407, 8.163], [9.423, 3.375, 10.382], [10.543, 4.088, 11.306], [6.717, 6.326, 10.919], [9.536, 1.781, 10.689], [7.896, 7.128, 8.331], [5.435, 1.147, 7.095], [3.135, 2.264, 6.587], [9.962, 4.317, 7.375], [8.895, 0.024, 12.475], [4.354, 2.448, 8.99], [2.32, 7.533, 8.073], [6.473, 6.124, 6.405], [8.878, 5.3, 6.652], [1.109, 0.936, 5.568], [4.125, 8.422, 9.82], [0.96, 6.769, 8.548], [9.624, 3.639, 8.822], [4.681, 8.892, 7.298], [5.628, 5.337, 7.555], [1.82, 1.875, 9.493], [3.78, 10.468, 5.489], [0.062, 8.592, 11.966], [1.126, 3.613, 14.541], [1.146, 9.873, 9.916], [5.163, 5.095, 23.25], [6.418, 1.593, 24.831], [5.154, 4.75, 21.092], [-0.417, 1.513, 21.157], [7.886, 5.098, 23.436], [5.164, 1.594, 23.249], [5.126, -0.155, 25.206], [2.762, 6.543, 19.808], [5.124, 6.85, 25.205], [9.953, 8.531, 19.412], [6.205, 3.134, 20.441], [9.696, 5.153, 13.594], [-0.129, 3.346, 25.198], [9.003, 6.846, 23.724], [9.451, 5.281, 19.39], [1.179, 6.74, 21.129], [4.103, 4.941, 19.362], [7.84, 3.639, 19.642], [9.31, 1.482, 17.413], [6.42, 8.592, 24.831], [9.308, 2.016, 19.389], [2.639, 1.596, 23.445], [5.167, 8.591, 23.248], [9.001, 3.346, 23.723], [-0.128, -0.155, 25.198], [7.76, 7.627, 18.084], [7.888, 8.595, 23.437], [5.01, -0.265, 19.007], [9.328, -0.319, 21.6], [3.75, 6.848, 23.736], [7.024, 5.501, 20.629], [7.568, 6.844, 25.254], [2.313, 3.346, 25.258], [2.051, 8.775, 19.748], [5.125, 3.348, 25.206], [1.11, 2.963, 21.161], [7.566, 3.346, 25.25], [1.163, 8.595, 24.831], [9.106, 3.473, 21.496], [-0.129, 6.846, 25.198], [4.656, 4.588, 16.372], [4.217, 0.713, 14.997], [3.25, 3.786, 17.938], [2.393, 2.354, 16.484], [8.296, 5.965, 14.636], [-0.086, 5.09, 23.242], [7.662, 2.632, 17.725], [1.164, 5.094, 24.83], [6.42, 5.096, 24.831], [-0.038, 1.347, 15.74], [4.996, 2.574, 17.626], [8.238, -0.293, 17.022], [9.002, -0.153, 23.725], [2.636, 8.598, 23.445], [2.312, -0.154, 25.26], [2.637, 5.097, 23.444], [-0.089, 1.594, 23.243], [7.568, -0.156, 25.253], [3.752, -0.153, 23.736], [6.451, 8.272, 20.54], [2.753, 1.725, 20.974], [0.354, 8.752, 21.285], [7.988, 7.064, 20.061], [3.753, 3.348, 23.734], [1.559, 4.848, 19.364], [0.242, 5.372, 17.619], [2.953, 2.005, 19.062], [-0.087, 8.591, 23.243], [7.884, 1.595, 23.437], [1.165, 1.595, 24.83], [2.311, 6.846, 25.258], [0.233, 4.872, 21.036], [0.404, 0.216, 18.218], [3.052, 4.907, 14.631], [4.023, 7.252, 18.236], [3.932, -0.041, 21.525], [7.363, 4.476, 15.5], [9.403, 6.277, 16.429], [3.779, 3.321, 21.655], [6.575, 2.12, 15.526], [7.889, 7.999, 15.191], [6.711, 0.463, 21.019], [8.594, 8.464, 16.73], [2.494, 9.371, 17.054], [2.056, 4.952, 16.752], [9.229, 7.097, 21.58], [3.903, 0.763, 17.235], [1.292, 7.113, 18.024], [5.805, 1.08, 14.288], [4.395, 3.655, 13.59], [10.391, 8.68, 16.644], [1.222, 0.28, 21.113], [5.505, 9.847, 20.652], [3.749, 8.05, 16.676], [5.122, 9.057, 16.436], [6.78, 4.834, 18.124], [3.932, 6.545, 21.415], [6.595, 6.15, 13.574], [0.907, 8.986, 18.307], [3.424, 7.064, 15.238], [6.288, 3.766, 16.788]]}, "run_times": ["melt and quench of 2 cells with the learned potential PET-MAD, 64 runs (173 atoms): 2,105 to 6,368 s each on 4 vCPUs (AMD EPYC, Intel Xeon).", "r²SCAN relaxation, 128 runs (173 atoms): 142 to 796 s each on 16 vCPUs (AMD EPYC, Intel Xeon).", "HSE06 single point, 4 runs (173 atoms): 520 to 941 s each on 16 vCPUs (AMD EPYC, Intel Xeon)."]}